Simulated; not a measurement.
{"formula": "SrLu2O4", "space_group": "Pnma", "property": "Seebeck coefficient against doping and temperature", "of": {"carriers": "electrons"}, "method": {"name": "Boltzmann equation at a constant relaxation time, on HSE06's bands with spin–orbit coupling, as our own script fitted them to its levels and r²SCAN's", "program": "The DFT code and BoltzTraP2 26.3.1", "known_error": "In our only tests with gaps over 1 eV in r²SCAN, on three oxides and TiCoSb, whose gaps reach 2.2 eV, it fell short of all 14 measured coefficients, typically by a third."}, "notes": ["BoltzTraP2 interpolated the bands from 122 k-points that symmetry leaves distinct, and misses further points near the edges by about 1 meV.", "Each mass is that of one parabolic band with as many electrons and the same conductivity or Seebeck coefficient.", "The values without an axis are for grains of all orientations side by side.", "While one sign of carrier conducts, the coefficient depends on how the relaxation time changes with energy, and not on its length. The second set of values has scattering in proportion to the density of states, which in doped crystals missed measurements by more, nearly always falling short, and sometimes had the wrong sign.", "The highest power factor is sought among the dopings of 10¹⁷ to 10²¹ per cm³ that give the coefficient the carriers' own sign, and leave the Fermi level within 0.5 eV of the gap.", "Doping only moves the Fermi level in the static crystal's bands, which is crude at 10²¹ per cm³. Phonon drag and polarons are left out, and whether the crystal can be so doped or so heated isn't calculated.", "The remaining notes are on the crystal's structure and ground state.", "The gap in r²SCAN is typically 20 to 30% too narrow, by our tests."], "caution": "Some of these results are doubtful; see the notes after them.", "values": {"net_doping_per_cm3": [1e+18, 1e+19, 1e+20, 1e+21], "seebeck_coefficient_microvolt_per_K": {"300 K": [-451, -257, -95, -23], "600 K": [-543, -346, -163, -43], "900 K": [-595, -398, -208, -63]}, "seebeck_coefficient_with_scattering_by_density_of_states_microvolt_per_K": {"300 K": [-402, -212, -66, -12], "600 K": [-494, -298, -123, -18], "900 K": [-546, -349, -163, -27]}, "seebeck_coefficient_by_axis_microvolt_per_K": {"a": {"300 K": [-450, -256, -94, -16], "600 K": [-540, -343, -159, -31], "900 K": [-589, -392, -200, -48]}, "b": {"300 K": [-452, -258, -96, -25], "600 K": [-543, -346, -163, -50], "900 K": [-597, -400, -210, -73]}, "c": {"300 K": [-452, -258, -95, -23], "600 K": [-544, -347, -164, -37], "900 K": [-596, -398, -208, -52]}}, "conductivity_over_relaxation_time_1e18_per_ohm_m_s": {"300 K": [0.042, 0.41, 4.1, 36], "600 K": [0.041, 0.41, 4.0, 35], "900 K": [0.04, 0.4, 3.9, 34]}, "conductivity_over_relaxation_time_by_axis_1e18_per_ohm_m_s": {"a": {"300 K": [0.024, 0.24, 2.4, 17], "600 K": [0.024, 0.24, 2.3, 17], "900 K": [0.023, 0.23, 2.2, 16]}, "b": {"300 K": [0.063, 0.63, 6.2, 57], "600 K": [0.062, 0.62, 6.1, 57], "900 K": [0.061, 0.61, 6.0, 56]}, "c": {"300 K": [0.037, 0.37, 3.6, 32], "600 K": [0.037, 0.37, 3.6, 31], "900 K": [0.036, 0.36, 3.6, 30]}}, "fermi_level_above_the_conduction_band_bottom_eV": {"300 K": [-0.07, 0.0, 0.1, 0.46], "600 K": [-0.2, -0.07, 0.08, 0.46], "900 K": [-0.34, -0.16, 0.04, 0.45]}, "conductivity_mass_in_electron_masses": {"300 K": [0.68, 0.68, 0.69, 0.79], "600 K": [0.69, 0.69, 0.7, 0.81], "900 K": [0.71, 0.71, 0.71, 0.83]}, "seebeck_mass_in_electron_masses": {"300 K": [0.72, 0.72, 0.73, 0.77], "600 K": [0.73, 0.73, 0.74, 0.72], "900 K": [0.73, 0.74, 0.74, 0.71]}, "highest_power_factor_over_relaxation_time_1e10_W_per_m_K2_s": {"300 K": 3.8, "600 K": 11, "900 K": 19}, "doping_at_that_power_factor_per_cm3": {"300 K": 6e+19, "600 K": 2e+20, "900 K": 2e+20}, "seebeck_coefficient_at_that_power_factor_microvolt_per_K": {"300 K": -129, "600 K": -131, "900 K": -143}, "gap_of_these_bands_eV": 5.28}, "structure": {"cell": {"a": 9.965, "b": 3.331, "c": 11.73}, "sites": [["Sr", "4c", 0.2462, 0.25, 0.1508], ["Lu", "4c", 0.0739, 0.25, 0.3883], ["Lu", "4c", 0.0786, 0.25, 0.8912], ["O", "4c", 0.0757, 0.25, 0.5762], ["O", "4c", 0.2902, 0.25, 0.8306], ["O", "4c", 0.3776, 0.25, 0.521], ["O", "4c", 0.4816, 0.25, 0.2832]], "relaxed_in": "r²SCAN", "starting_structure": "a calculated one from the Open Quantum Materials Database"}, "ground_state": {"method": "r²SCAN", "program": "dft", "energy_above_hull_meV_per_atom": 0, "magnetic_order": "none"}, "notes_on_the_results": {"notes": ["The bands are r²SCAN's, corrected by a fit to HSE06's own levels at 50 k-points. Near the edges the fit misses a point that is left out of it by about 10 meV, on average.", "The bands have a gap of 5.28 eV, against a gap of 3.87 eV in r²SCAN with spin–orbit coupling.", "Within 0.3 eV of their bottom, the conduction bands have minima at Γ (one valley). Near the valence band's top the fit misses one of HSE06's own levels by 29 meV.", "The remaining notes are on the crystal's structure and ground state.", "Learned potentials relaxed some other structures of this formula and put them higher, and DFT didn't calculate them, so one may still be lower."]}, "run_times": {"this_property": ["r²SCAN+SOC single point with band energies, 7 runs (28 atoms, 24 k-points): from 15 s (bands at 3 k-points) to 92 s (bands at 28 k-points) on 16 vCPUs, summing to 6.8 min.", "Gaussian-process model of a hybrid's correction to the bands, 4 runs: 2 to 3 s each on 4 vCPUs (AMD EPYC), summing to 9 s.", "HSE06+SOC single point with band energies, 7 runs (28 atoms, 12 k-points, bands at 6 k-points, light settings): 3.2 to 5.6 min each on 32 vCPUs (Intel Xeon), summing to 30 min.", "BoltzTraP2, band interpolation and Boltzmann transport (28 atoms, 34 bands, 122 irreducible k-points): 8 s on 4 vCPUs (AMD EPYC).", "BoltzTraP2, band interpolation and search for valleys (28 atoms, 34 bands, 122 irreducible k-points): 3 s on 4 vCPUs (AMD EPYC).", "Together these used 18 vCPU-hours."]}}